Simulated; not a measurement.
{"formula": "LaMgCu", "space_group": "C2/m", "property": "relaxed structure and formation energy", "method": {"name": "r²SCAN", "program": "dft", "known_error": "On alloys and other crystals with few anions or none in our tests, it missed measured formation enthalpies by 0.05 eV per atom and volumes by 1.5% on average. Its competing phases and elements may have used any of our builds. Put on one zero, their energies agreed within 0.13 meV per atom in nine of ten, but about one magnetic run in fifty ended in another state."}, "notes": ["A learned potential took the relaxation's first steps, and DFT finished it. No distortion of lower symmetry was looked for, except any that an order of spins or orbitals brings, so the crystal may be unstable against one.", "The hull is built from a list of measured and predicted phases of these elements, in the same method. Most of those were relaxed by a learned potential and then loosely by DFT, which in a few left the potential's cell as it was.", "In our tests the cohesive energies of 22 transition metals missed by 0.4 eV per atom on average, and a compound carries its elements' errors in proportion.", "The states at the Fermi level are averaged over about 0.1 eV.", "The formation energy is relative to double hcp La, hcp Mg and fcc Cu."], "values": {"formation_energy_eV_per_atom": -0.15, "energy_above_hull_meV_per_atom": 24, "cohesive_energy_eV_per_atom": 3.33, "band_gap_eV": 0.0, "states_at_fermi_level_per_eV_per_atom": 0.78, "unenhanced_sommerfeld_coefficient_mJ_per_K2_per_mol_of_atoms": 1.83, "density_g_per_cm3": 5.1, "volume_Å3_per_atom": 24.61, "magnetic_order": "none", "dimensions_of_bonding": 3, "is_polar": false, "nearest_neighbours_Å": {"Cu–Cu": 2.67, "Mg–Cu": 2.7, "La–Cu": 2.86}, "neighbours": {"La": "4 Cu (1 at 2.86, 1 at 3.05 and 2 at 3.13 Å), 7 Mg at 3.47 to 3.65 Å and 4 La (2 at 4.03 and 2 at 4.15 Å)", "Mg": "3 Cu (1 at 2.70 and 2 at 2.77 Å), 2 Mg at 3.46 and 3.52 Å and 7 La at 3.47 to 3.65 Å", "Cu": "2 Cu at 2.67 Å, 3 Mg (1 at 2.70 and 2 at 2.77 Å) and 4 La (1 at 2.86, 1 at 3.05 and 2 at 3.13 Å)"}, "lowest_mixture_of_other_formulas": [{"formula": "La2MgCu2", "space_group": "P4/mbm", "share_of_atoms": 0.556, "formation_energy_eV_per_atom": -0.175, "structure_is_from": "the Materials Project"}, {"formula": "LaMg2Cu", "space_group": "Cmcm", "share_of_atoms": 0.444, "formation_energy_eV_per_atom": -0.171, "structure_is_from": "OQMD"}], "energy_above_that_mixture_meV_per_atom": 24}, "structure": {"cell": {"a": 12.476, "b": 4.445, "c": 5.419, "beta": 100.7}, "sites": [["La", "4i", 0.1283, 0, 0.3051], ["Mg", "4i", 0.4105, 0, 0.2082], ["Cu", "4i", 0.2238, 0, 0.8652]], "relaxed_in": "r²SCAN", "before_relaxation": {"source": "a calculated one from the Alexandria database", "space_group": "C2/m", "cell": {"a": 12.505, "b": 4.44, "c": 5.437, "beta": 100.84}, "sites": [["La", "4i", 0.1275, 0, 0.3023], ["Mg", "4i", 0.4111, 0, 0.2133], ["Cu", "4i", 0.2242, 0, 0.8603]]}}, "notes_on_the_results": {"notes": ["Another structure of this formula, one from the Materials Project in space group P-62m, lies 15 meV per atom below the crystal. That structure has a formation energy of −0.164 eV per atom and 23.8 Å³ per atom, and is listed with 9 atoms in its primitive cell. On its own mesh of k-points, that structure's gap is zero in r²SCAN.", "No lower state came from starting with parallel or opposed spins."]}, "run_times": {"relaxation_and_ground_state": ["The learned potential PET-MAD, first guess at the structure, which DFT may not use (6 atoms): 11 s on 4 vCPUs (Intel Xeon).", "r²SCAN single point, 9 runs (6 atoms): from 10 s (240 k-points, light settings) to 29 s (240 k-points, spin-polarised, light settings) on 4 vCPUs (Intel Xeon), summing to 3.0 min.", "r²SCAN single point, 4 runs (12 atoms, spin-polarised, light settings): from 21 s (120 k-points) to 77 s (144 k-points) on 16 vCPUs (Intel Xeon), summing to 2.8 min.", "r²SCAN relaxation (6 atoms, 270 k-points, 6 steps): 23 s on 16 vCPUs (Intel Xeon).", "r²SCAN single point with band energies (6 atoms, 360 k-points, bands at 419 k-points): 15 s on 16 vCPUs (Intel Xeon).", "Together these used 67 vCPU-minutes."]}}